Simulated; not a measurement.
{"material": "amorphous Si₉₁B₉ oxynitride with 71% N", "family": "silicate glasses and oxynitrides", "design": {"base": "Si", "second": "B", "second_percent": 9, "third": null, "third_percent": 0, "fourth": null, "fourth_percent": 0, "nitrogen": 71}, "nominal_atomic_percent": {"B": 3.68, "N": 41.94, "O": 17.13, "Si": 37.25}, "method": "One cell of this glass, which learned potentials quenched from the melt and DFT then relaxed. One cell's values scatter about the glass's. Springs kept the hot anions from pairing. So fast a quench leaves more disorder than a real glass has, and the composition may really crystallise or unmix. VASP then calculated the cells in r²SCAN+rVV10 at one k-point, without spin. A learned potential proposes how the ions follow a strain or a field, and directions in which it slides are pinned. That can leave one cell's modulus a fifth too high. The moduli are Voigt's averages, an upper bound. Neighbours are counted within 1.32 times the cation's usual distance to its three nearest anions, and their means are over the cations. The mean bond length averages each kind of bond's median. The formation energy is from the elements' crystals and molecules, with no correction. The electrons' responses are plain r²SCAN's. The spectrum is of independent electrons on a finer mesh, with the empty bands raised by HSE06's shift. Tauc's line is fitted where α is 30,000 to 200,000 per cm, and no gap is given where it ends well below the cells' lowest transitions. The index is at 633 nm, from ε∞ in a finite field, with that spectrum's dispersion.", "check_against_measurements": {"summary": "Against measurements on dense films and bulk glasses of oxides and oxynitrides, this method's mean error, and its root-mean-square error in a change, were: density 1% low and 5% (45 cases); Young's modulus 18% low and 21% (29 cases); index 1% high and 3% (34 cases); dielectric constant κ 3% low and 37% (76 cases); Tauc gap 13% low and 23% (31 cases, and 1 with no value). Over amorphous materials of all sorts, they were 1% high and 2% for 50 bond lengths, and 1% high and 13% for 53 coordination numbers. No formation energy or thermal conductivity was compared.", "properties": {"density": {"bar": "met", "least_change_taken_as_resolved": "12%"}, "Young's modulus": {"bar": "missed, with an error in a change of 21% (23% among films), against a bar of 11% and 64% for predicting no change", "least_change_taken_as_resolved": "26%"}, "refractive index": {"bar": "missed, with an error in a change of 4.1% among films, against a bar of 3.5% and 19% for predicting no change", "least_change_taken_as_resolved": "7%"}, "dielectric constant κ": {"bar": "missed, with an error in a change of 37% (45% among films), against a bar of 15% and 90% for predicting no change", "least_change_taken_as_resolved": "57%"}, "Tauc gap": {"bar": "missed, with an error in a change of 23%, against a bar of 9% and 39% for predicting no change", "least_change_taken_as_resolved": "26%"}, "mean bond length": {"bar": "missed, with an error in a change of 2.7% among films, against a bar of 2% and 22% for predicting no change", "least_change_taken_as_resolved": "4%"}, "mean coordination number": {"bar": "missed, with an error in a change of 13% (15% among films), against a bar of 10% and 69% for predicting no change", "least_change_taken_as_resolved": "17%"}}}, "caution": "Some of these results are doubtful; see the notes after them.", "atoms_in_the_cell": {"B": 4, "N": 42, "O": 17, "Si": 37}, "density_g_per_cm3": 2.771, "youngs_modulus_gpa": 188.558, "mean_coordination": 3.951, "mean_bond_length_angstrom": 1.702, "formation_energy_ev_per_atom": -1.478, "static_dielectric_constant": 6.751, "refractive_index": 1.865, "tauc_gap_ev": 5.109, "bulk_modulus_gpa": 128.114, "shear_modulus_gpa": 75.141, "electronic_dielectric_constant": 3.395, "hse06_gap_between_levels_at_gamma_ev": 4.111, "failures": [], "structure_from_the_learned_potential": {"cubic_cell_side_angstrom": 10.537, "positions_angstrom": {"B": [[2.25, 5.038, 6.794], [7.876, 1.504, 2.065], [1.777, 8.733, 9.166], [2.299, 3.198, 5.051]], "N": [[6.892, 0.522, 2.915], [1.351, 0.231, 4.214], [6.512, 5.405, 2.594], [6.463, 1.64, 5.31], [3.904, 6.257, 3.318], [1.928, 2.174, 6.081], [4.951, 0.838, 0.417], [9.555, 8.774, 0.421], [10.362, 8.627, 5.274], [0.723, 8.31, 8.23], [8.067, 6.862, 4.972], [8.017, 0.397, 0.958], [4.449, 6.741, 5.902], [9.376, 6.515, 1.328], [4.658, 5.981, 8.441], [1.852, 2.292, 9.385], [8.902, 8.862, 2.961], [7.013, 2.697, 1.281], [8.622, 4.545, 10.002], [7.182, 1.89, 9.498], [4.655, 6.796, 0.627], [2.098, 2.903, 3.576], [6.387, 10.339, 7.799], [1.714, 4.189, 7.794], [5.764, 4.825, 5.135], [0.697, 4.09, 0.933], [0.565, 5.68, 9.549], [7.96, 3.934, 4.472], [6.066, 8.055, 7.218], [2.372, 0.831, 1.471], [8.73, 8.303, 7.281], [2.432, 8.059, 4.774], [7.256, 5.72, 7.412], [2.09, 6.452, 7.069], [6.858, 8.431, 1.24], [9.595, 1.68, 5.026], [3.191, 4.796, 10.009], [7.805, 9.806, 5.386], [1.097, 8.187, 2.697], [2.852, 4.488, 5.506], [4.08, 0.731, 3.322], [6.16, 4.341, 9.633]], "O": [[2.591, 7.705, 9.674], [5.632, 2.857, 3.484], [4.097, 3.044, 8.006], [0.247, 0.084, 6.854], [3.611, 8.957, 7.297], [9.968, 6.044, 7.09], [8.3, 1.523, 7.115], [0.028, 0.84, 0.241], [7.517, 6.97, 9.736], [1.951, 10.028, 9.618], [4.614, 4.236, 1.575], [8.985, 2.085, 2.58], [4.245, 9.162, 1.649], [10.338, 4.045, 3.558], [5.005, 8.881, 9.626], [8.82, 10.418, 8.98], [1.511, 5.648, 3.018]], "Si": [[7.284, 9.123, 6.901], [3.635, 6.447, 9.787], [4.846, 5.832, 1.993], [9.355, 10.392, 10.496], [4.534, 4.31, 8.989], [0.632, 1.073, 5.586], [3.992, 0.24, 1.605], [3.098, 7.665, 6.324], [5.622, 6.451, 7.125], [0.683, 6.539, 8.068], [6.466, 3.3, 4.961], [1.143, 9.059, 4.238], [8.084, 0.971, 5.603], [2.426, 2.68, 7.773], [5.102, 9.163, 8.046], [1.622, 0.915, 10.414], [7.594, 9.682, 2.156], [10.313, 9.038, 6.997], [8.239, 7.598, 0.483], [7.375, 5.471, 9.117], [8.767, 8.519, 4.632], [5.233, 8.388, 0.619], [9.266, 2.949, 3.926], [4.169, 5.466, 4.873], [1.605, 4.187, 9.695], [6.483, 1.218, 0.341], [7.609, 0.805, 8.352], [8.53, 6.655, 6.707], [2.299, 7.011, 3.366], [10.123, 8.029, 1.915], [5.624, 1.157, 3.822], [2.365, 1.228, 3.176], [7.221, 5.517, 4.208], [10.055, 5.236, 0.293], [1.128, 4.123, 2.615], [7.433, 3.374, 10.222], [6.031, 3.781, 2.164]]}}, "structure_relaxed_by_dft": {"cubic_cell_side_angstrom": 10.52, "positions_angstrom": {"B": [[2.24, 5.041, 6.778], [7.872, 1.5, 2.078], [1.776, 8.72, 9.158], [2.309, 3.2, 5.036]], "N": [[6.882, 0.522, 2.914], [1.346, 0.237, 4.207], [6.504, 5.391, 2.584], [6.455, 1.637, 5.31], [3.915, 6.274, 3.313], [1.944, 2.165, 6.064], [4.94, 0.805, 0.415], [9.531, 8.752, 0.419], [10.354, 8.618, 5.268], [0.715, 8.305, 8.231], [8.059, 6.852, 4.962], [8.016, 0.394, 0.965], [4.445, 6.744, 5.893], [9.359, 6.493, 1.329], [4.649, 5.966, 8.429], [1.845, 2.285, 9.36], [8.894, 8.845, 2.963], [6.991, 2.688, 1.292], [8.604, 4.53, 9.988], [7.156, 1.882, 9.495], [4.658, 6.779, 0.619], [2.097, 2.905, 3.564], [6.355, 10.346, 7.769], [1.716, 4.183, 7.776], [5.757, 4.82, 5.121], [0.695, 4.068, 0.922], [0.559, 5.667, 9.536], [7.946, 3.921, 4.466], [6.055, 8.05, 7.217], [2.369, 0.829, 1.468], [8.713, 8.291, 7.256], [2.435, 8.055, 4.755], [7.237, 5.713, 7.393], [2.081, 6.456, 7.057], [6.843, 8.418, 1.237], [9.589, 1.687, 5.026], [3.184, 4.782, 9.992], [7.791, 9.793, 5.37], [1.102, 8.182, 2.681], [2.85, 4.489, 5.492], [4.067, 0.714, 3.329], [6.147, 4.325, 9.613]], "O": [[2.578, 7.683, 9.673], [5.602, 2.845, 3.479], [4.1, 3.028, 7.985], [0.26, 0.086, 6.85], [3.598, 8.96, 7.283], [9.95, 6.025, 7.083], [8.297, 1.525, 7.112], [0.031, 0.832, 0.231], [7.512, 6.953, 9.711], [1.972, 10.012, 9.606], [4.589, 4.224, 1.578], [8.983, 2.094, 2.579], [4.216, 9.126, 1.662], [10.328, 4.067, 3.556], [4.991, 8.86, 9.608], [8.777, 10.388, 8.966], [1.53, 5.652, 2.961]], "Si": [[7.266, 9.116, 6.884], [3.63, 6.432, 9.773], [4.842, 5.825, 1.987], [9.339, 10.369, 10.473], [4.521, 4.297, 8.975], [0.634, 1.078, 5.58], [3.98, 0.223, 1.611], [3.091, 7.664, 6.306], [5.609, 6.447, 7.119], [0.679, 6.533, 8.06], [6.45, 3.294, 4.952], [1.141, 9.05, 4.224], [8.079, 0.974, 5.598], [2.423, 2.675, 7.75], [5.093, 9.163, 8.032], [1.627, 0.915, 10.394], [7.587, 9.664, 2.16], [10.3, 9.025, 6.987], [8.217, 7.572, 0.487], [7.361, 5.452, 9.094], [8.76, 8.503, 4.632], [5.217, 8.375, 0.622], [9.266, 2.958, 3.929], [4.162, 5.469, 4.862], [1.597, 4.177, 9.681], [6.471, 1.196, 0.356], [7.582, 0.816, 8.341], [8.515, 6.64, 6.695], [2.31, 7.012, 3.345], [10.103, 8.01, 1.91], [5.611, 1.141, 3.832], [2.359, 1.228, 3.171], [7.216, 5.507, 4.198], [10.033, 5.218, 0.294], [1.133, 4.117, 2.601], [7.411, 3.364, 10.216], [6.011, 3.772, 2.162]]}}, "notes_on_the_results": {"known_limit": "Over the 6 cells of amorphous Si₉₁B₉ oxynitride with 71% N, 3 of the 22 B atoms have only two neighbours. The learned potential's fast quench often leaves such atoms, so boron's coordination here, and the properties that depend on it, needn't be a real glass's."}, "run_times": ["melt and quench on the learned potential PET-MAD-S 1.6 (with VASP's single points, to correct its pressure), 6 runs (98 to 100 atoms): 4,266 to 7,765 s each on 4 vCPUs (AMD EPYC).", "r²SCAN+rVV10 relaxation in VASP, 6 runs (98 to 100 atoms): 158 to 350 s each on 16 vCPUs (AMD EPYC).", "r²SCAN response to a field in VASP, 4 runs (98 to 100 atoms): 655 to 765 s each on 16 vCPUs (AMD EPYC).", "r²SCAN+rVV10 force constants in VASP, 4 runs (98 to 100 atoms): 368 to 587 s each on 16 vCPUs (AMD EPYC, Intel Xeon).", "r²SCAN+rVV10 elastic constants in VASP, 6 runs (98 to 100 atoms): 485 to 1,038 s each on 16 vCPUs (AMD EPYC, Intel Xeon).", "HSE06 levels in VASP, 4 runs (98 to 100 atoms): 64 to 117 s each on 16 vCPUs (AMD EPYC, Intel Xeon).", "r²SCAN optical spectrum in VASP, 4 runs (98 to 100 atoms): 381 to 942 s each on 16 vCPUs (AMD EPYC)."]}